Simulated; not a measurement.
{"formula": "Ca4IrO6", "space_group": "R-3c", "property": "band gap", "method": {"name": "HSE06, without phonons or spin–orbit coupling", "program": "dft", "known_error": "In our one test on a magnet of a 4d or 5d metal HSE06's gap was about 2 eV wider than the measured one, and in 44 magnetic insulators of 3d metals it missed by 0.7 eV on average."}, "notes": ["The least direct gap is taken within one spin.", "HSE06's band edges were sought on its k-mesh, at points where the ground state's bands lie at or near their edges, and where its own levels pointed to a narrower gap. So a place that symmetry doesn't fix is usually taken from those bands, and is only rough.", "HSE06 with spin–orbit coupling isn't set up here for magnets.", "Spin–orbit coupling, which is left out, may change this gap.", "An atomic sphere holds only a third to three quarters of a 4d or 5d ion's spin.", "Coordinates of k are in the reciprocal axes of the conventional cell.", "The remaining notes are on the crystal's structure and ground state.", "The ground state's two gaps alone don't show whether spin–orbit coupling has inverted the bands.", "Without a U, r²SCAN can turn an insulating oxide or halide with moments into a metal.", "The magnetic orders were compared without spin–orbit coupling, which is strong on Ir, and can change which is lowest.", "r²SCAN can give a metal moments that are too large, or that the real one lacks, and can choose the wrong order."], "caution": "Some of these results are doubtful; see the notes after them.", "structure": {"cell": {"a": 9.328, "c": 11.144}, "sites": [["Ca", "6a", 0, 0, 0.25], ["Ca", "18e", 0.3615, 0, 0.25], ["Ir", "6b", 0, 0, 0], ["O", "36f", 0.0321, 0.1918, 0.3959]], "relaxed_in": "r²SCAN", "starting_structure": "a measured one from the Crystallography Open Database"}, "values": {"band_gap_eV": 1.31, "gap_type": "indirect, but nearly direct", "valence_top_at": "near k = (0, 0.67, 0.6)", "conduction_bottom_at": "near k = (0.56, 0, 0.3)", "least_direct_gap_eV": 1.34, "least_direct_gap_at": "Γ", "band_gap_with_spin_orbit_eV": null, "sizes_of_the_largest_moments_within_atomic_spheres_μB": {"Ir": 0.5}}, "measured": ["Measured: ordered moment 0.42 μB (for Ir, 4 K, neutron powder diffraction)."], "ground_state": {"method": "r²SCAN", "program": "dft", "energy_above_hull_meV_per_atom": 30, "band_gap_eV": 0.0, "band_gap_with_spin_orbit_eV": 0.08, "magnetic_order": "ferromagnetic", "kind_of_order_is_decided_in_this_method": false}, "notes_on_the_results": {"notes": ["Both edges belong to the minority spin.", "HSE06 can hold up moments and open a false gap in a compound of a 4d or 5d metal that is really a metal, as many ruthenates and molybdates are.", "The structure was relaxed as a metal's, since r²SCAN leaves it no gap.", "The remaining notes are on the crystal's structure and ground state.", "The magnetic order is undecided, since the lowest states are too close to rank with confidence.", "A distortion to a lower symmetry strains the crystal by up to 1.0% and shifts atoms by up to 0.03 Å, which is averaged out in the structure that is given."]}, "run_times": {"this_property": ["HSE06 single point with band energies, 2 runs (22 atoms, 48 k-points, spin-polarised): 4.1 min (bands at 5 k-points) and 4.4 min (bands at 6 k-points) on 16 vCPUs (AMD EPYC)."]}}